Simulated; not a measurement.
{"material": "amorphous Sc₀.₈Pr₀.₂O₁.₅ on GaN", "family": "amorphous insulators on GaN and silicon carbide", "design": {"channel": "GaN", "host": "Sc", "guest": "Pr", "share": 0.2, "nitrogen": 0}, "what": "one cell of amorphous Sc₀.₈Pr₀.₂O₁.₅", "formula": "Pr8Sc32O60", "method": "Quenched from the melt with the learned potential PET-MAD, which also gave the vibrations, and relaxed with its cell in r²SCAN (our DFT code). The gap with vibrations is from one snapshot, so its difference from the gap at rest is noisy. A gap is at Γ. It passes over one filled level for every 20 anions, and up to as many empty ones that are spread over fewer than ten atoms. Our DFT code is version 0.2.0, and VASP is version 6.6.1, in our patched build r10. PET-MAD gives forces in two ways, as the gradient of its energy and by a quicker direct prediction, which needn't agree with it. This cell was quenched with the gradient, and the glasses in the method's own check against measurements with the direct forces. The optical permittivity is from r²SCAN in VASP.", "check_against_measurements": {"summary": "Barriers for holes were compared with 18 photoemission values from three groups, mostly of simple oxides on GaN. A change of insulator within one group's values was 0.63 eV off, against 1.03 eV for predicting no change, but among the metal oxides alone it was hardly better than predicting no change. Barriers for electrons failed the same check (1.6 eV off, no better than no change), and oxynitrides, the interface's own dipole and the other properties are unchecked.", "properties": {"barrier for holes": {"bar": "missed, with an error in a change of 0.63 eV, where 0.5 was allowed and predicting no change gives 1.03", "least_change_taken_as_resolved": "0.65 eV"}}, "failed": {"barrier for electrons": "an error in a change of 1.63 eV, against a bar of 0.50 and 1.60 for predicting no change"}}, "known_limit": "Against 12 measured cases on GaN and SiC, ten of this method's conduction edges were within about 0.8 eV, as often high as low. MgO's was about 3 eV too low, and that of an oxide of Al and Ti 1.5 eV too high. So a change in the barrier for electrons between insulators was no better than predicting none. Where our DFT code holds a lanthanide's 4f shell in the core, it uses pslibrary's PAW files with an added f projector. That projector was set by agreement with VASP, so a repeat in VASP isn't wholly independent.", "caveats": ["The learned potential treated Pr as La. DFT has Pr with its 4f shell in the core, so the edges leave out any 4f levels.", "By our own rule, a cell is partly crystallised if its cations' strongest Bragg peak is over half a perfect crystal's. Glassy ones have 0.15 to 0.4 of it, and some lie between.", "The hybrid's gaps of these glasses can miss those of real films by about 2 eV either way. Silica's is 9.9 eV against a measured 8.9 (Afanas'ev and Stesmans, 2000), and MgO's barriers on GaN are 2.3 eV for holes and 0.1 for electrons, against a measured 1.2 and 2.8 (Supardan and colleagues, 2019)."], "quench_ps": 13.8, "partly_crystallised": false, "density_g_cm3": 4.292, "optical_permittivity_zz": 4.075, "gap_ev": {"r2scan": 4.414, "hse06": 5.537, "dielectric_dependent_pbe0": 6.247, "dielectric_dependent_pbe0_with_vibrations": 5.619}, "cations": {"Pr": {"anions_around": 6.875, "median_bond_angstrom": 2.474}, "Sc": {"anions_around": 5.562, "median_bond_angstrom": 2.091}}, "largest_force_left_ev_angstrom": 0.033, "structure_from_learned_potential": {"lattice_angstrom": [[11.052, 0.0, 0.0], [0.0, 11.052, 0.0], [0.0, 0.0, 11.052]], "sites_fractional": [["Pr", 0.7665, 0.3589, 0.4998], ["O", 0.6671, 0.4954, 0.6522], ["O", 0.4046, 0.9854, 0.7182], ["Sc", 0.1962, 0.4031, 0.943], ["Sc", 0.4944, 0.8772, 0.83], ["Sc", 0.1847, 0.2715, 0.2424], ["Sc", 0.1351, 0.0772, 0.0365], ["Sc", 0.6091, 0.6063, 0.3474], ["O", 0.3914, 0.2628, 0.6331], ["O", 0.547, 0.2568, 0.8178], ["O", 0.3401, 0.7178, 0.6332], ["Sc", 0.32, 0.8752, 0.0518], ["O", 0.8705, 0.0224, 0.7286], ["Sc", 0.342, 0.3577, 0.4858], ["O", 0.3548, 0.7709, 0.8978], ["Sc", 0.4967, 0.854, 0.2468], ["Sc", 0.1212, 0.6808, 0.1034], ["O", 0.6288, 0.0053, 0.7937], ["Pr", 0.7081, 0.4195, 0.8523], ["Sc", 0.9247, 0.1183, 0.277], ["O", 0.2762, 0.4342, 0.2988], ["O", 0.1104, 0.6424, 0.7106], ["Sc", 0.9649, 0.1934, 0.7561], ["O", 0.1273, 0.2799, 0.065], ["Sc", 0.4557, 0.368, 0.2356], ["Pr", 0.9824, 0.8417, 0.8683], ["O", 0.0072, 0.6318, 0.242], ["O", 0.7263, 0.4724, 0.302], ["Sc", 0.4312, 0.8641, 0.5495], ["Pr", 0.8507, 0.7701, 0.3786], ["Pr", 0.4542, 0.6026, 0.0185], ["O", 0.7834, 0.9426, 0.5036], ["Sc", 0.5302, 0.141, 0.6712], ["O", 0.4579, 0.5495, 0.7817], ["Pr", 0.1523, 0.917, 0.3164], ["Sc", 0.7152, 0.9397, 0.1317], ["O", 0.9817, 0.6793, 0.9919], ["Sc", 0.9731, 0.9752, 0.5794], ["O", 0.0478, 0.3382, 0.8426], ["O", 0.3717, 0.3646, 0.9595], ["Sc", 0.7738, 0.0633, 0.9003], ["O", 0.1874, 0.6532, 0.4202], ["O", 0.1097, 0.8943, 0.6985], ["O", 0.1332, 0.8749, 0.0721], ["O", 0.771, 0.2084, 0.3453], ["Sc", 0.408, 0.3743, 0.7792], ["Sc", 0.0693, 0.5112, 0.3894], ["O", 0.3032, 0.7241, 0.1794], ["O", 0.2381, 0.4484, 0.7681], ["O", 0.0074, 0.0784, 0.4374], ["O", 0.2525, 0.1988, 0.413], ["O", 0.2199, 0.5765, 0.9836], ["Sc", 0.1605, 0.7509, 0.5746], ["O", 0.261, 0.9233, 0.51], ["O", 0.6517, 0.5913, 0.9674], ["Sc", 0.3399, 0.6157, 0.3358], ["Sc", 0.6748, 0.0728, 0.429], ["O", 0.6955, 0.6687, 0.4954], ["O", 0.5033, 0.03, 0.4982], ["O", 0.8348, 0.4199, 0.0514], ["O", 0.5106, 0.8621, 0.058], ["O", 0.8204, 0.2391, 0.8654], ["O", 0.4643, 0.7545, 0.3983], ["O", 0.3002, 0.0384, 0.9711], ["O", 0.3462, 0.9624, 0.2442], ["O", 0.1018, 0.1298, 0.6501], ["Sc", 0.2343, 0.0151, 0.6673], ["O", 0.8598, 0.9483, 0.249], ["Sc", 0.7465, 0.3221, 0.1876], ["Pr", 0.8129, 0.6239, 0.0913], ["O", 0.8841, 0.5084, 0.7643], ["Sc", 0.7276, 0.9021, 0.6709], ["O", 0.8697, 0.1962, 0.1276], ["Sc", 0.2765, 0.6306, 0.787], ["O", 0.9434, 0.3049, 0.6081], ["O", 0.5914, 0.0044, 0.2742], ["O", 0.6761, 0.1848, 0.5778], ["Sc", 0.082, 0.2407, 0.4986], ["O", 0.3608, 0.2154, 0.1896], ["O", 0.0016, 0.0894, 0.9228], ["Sc", 0.053, 0.4604, 0.6927], ["O", 0.8509, 0.7797, 0.7018], ["O", 0.0312, 0.3264, 0.3354], ["O", 0.4897, 0.2764, 0.3844], ["O", 0.5842, 0.3258, 0.1157], ["Sc", 0.4061, 0.1145, 0.3455], ["O", 0.161, 0.4092, 0.5321], ["O", 0.1046, 0.0946, 0.215], ["Pr", 0.4776, 0.1681, 0.0104], ["O", 0.4548, 0.5201, 0.4732], ["O", 0.9361, 0.5535, 0.508], ["Sc", 0.9472, 0.2859, 0.9984], ["O", 0.483, 0.554, 0.2219], ["O", 0.6756, 0.7498, 0.2348], ["O", 0.8054, 0.8939, 0.9781], ["Sc", 0.8207, 0.6135, 0.6385], ["O", 0.567, 0.7959, 0.6799], ["O", 0.0232, 0.8338, 0.474], ["Sc", 0.5269, 0.6119, 0.6192], ["O", 0.6648, 0.0846, 0.0394]]}, "structure_after_r2scan": {"lattice_angstrom": [[11.141, -0.045, 0.128], [-0.045, 10.817, 0.124], [0.128, 0.124, 11.322]], "sites_fractional": [["Pr", 0.7685, 0.3522, 0.5033], ["O", 0.6746, 0.4847, 0.6579], ["O", 0.3882, 0.0113, 0.6658], ["Sc", 0.1947, 0.401, 0.9471], ["Sc", 0.4415, 0.8713, 0.7697], ["Sc", 0.1788, 0.2797, 0.2473], ["Sc", 0.1506, 0.0727, 0.05], ["Sc", 0.6041, 0.5924, 0.3454], ["O", 0.4005, 0.2843, 0.6423], ["O", 0.5536, 0.2577, 0.8252], ["O", 0.3275, 0.76, 0.6527], ["Sc", 0.3344, 0.8719, 0.064], ["O", 0.8623, 0.0253, 0.7331], ["Sc", 0.3385, 0.3604, 0.4947], ["O", 0.3534, 0.7752, 0.8983], ["Sc", 0.5339, 0.8619, 0.2425], ["Sc", 0.1118, 0.6843, 0.0899], ["O", 0.5959, 0.9909, 0.7833], ["Pr", 0.7267, 0.4124, 0.8505], ["Sc", 0.9523, 0.1199, 0.3037], ["O", 0.2697, 0.4352, 0.3127], ["O", 0.1106, 0.6497, 0.7138], ["Sc", 0.9754, 0.1845, 0.7684], ["O", 0.1228, 0.2825, 0.0774], ["Sc", 0.4528, 0.3606, 0.2486], ["Pr", 0.9841, 0.8663, 0.8626], ["O", 0.0109, 0.6499, 0.2456], ["O", 0.7148, 0.4488, 0.3148], ["Sc", 0.4221, 0.8588, 0.5116], ["Pr", 0.843, 0.7661, 0.3731], ["Pr", 0.4606, 0.6059, 0.0149], ["O", 0.7744, 0.9368, 0.5027], ["Sc", 0.522, 0.1519, 0.6805], ["O", 0.4542, 0.5645, 0.7754], ["Pr", 0.1388, 0.8711, 0.3007], ["Sc", 0.7885, 0.9966, 0.1296], ["O", 0.9715, 0.6945, 0.9878], ["Sc", 0.9495, 0.9563, 0.5784], ["O", 0.0404, 0.3454, 0.8598], ["O", 0.3733, 0.3701, 0.963], ["Sc", 0.7345, 0.0603, 0.8824], ["O", 0.1938, 0.6665, 0.4251], ["O", 0.1038, 0.9218, 0.6731], ["O", 0.1378, 0.8794, 0.0691], ["O", 0.7822, 0.2015, 0.3533], ["Sc", 0.4119, 0.3855, 0.787], ["Sc", 0.0711, 0.5242, 0.3945], ["O", 0.2698, 0.7199, 0.1856], ["O", 0.2389, 0.4497, 0.7757], ["O", 0.0027, 0.0904, 0.4722], ["O", 0.2414, 0.1939, 0.45], ["O", 0.2146, 0.5788, 0.9786], ["Sc", 0.156, 0.763, 0.5789], ["O", 0.2607, 0.9303, 0.4646], ["O", 0.6551, 0.5712, 0.9637], ["Sc", 0.336, 0.6185, 0.3228], ["Sc", 0.6713, 0.0672, 0.4214], ["O", 0.6892, 0.6546, 0.4935], ["O", 0.5009, 0.0038, 0.4323], ["O", 0.8398, 0.4062, 0.0653], ["O", 0.5017, 0.8039, 0.0823], ["O", 0.8259, 0.2245, 0.8799], ["O", 0.4667, 0.7464, 0.3766], ["O", 0.3138, 0.0409, 0.9822], ["O", 0.3746, 0.9603, 0.2219], ["O", 0.1288, 0.1816, 0.6736], ["Sc", 0.2252, 0.0525, 0.603], ["O", 0.9231, 0.9406, 0.2569], ["Sc", 0.747, 0.3102, 0.1998], ["Pr", 0.8065, 0.6186, 0.0856], ["O", 0.8898, 0.5198, 0.7628], ["Sc", 0.7102, 0.8983, 0.6658], ["O", 0.8739, 0.1657, 0.1428], ["Sc", 0.2717, 0.6372, 0.794], ["O", 0.9336, 0.3103, 0.6271], ["O", 0.6742, 0.9718, 0.2662], ["O", 0.6606, 0.1714, 0.5735], ["Sc", 0.0725, 0.2598, 0.5171], ["O", 0.3476, 0.2197, 0.1974], ["O", 0.0306, 0.0886, 0.9253], ["Sc", 0.0569, 0.4612, 0.708], ["O", 0.8448, 0.7866, 0.6944], ["O", 0.0277, 0.3267, 0.3456], ["O", 0.4663, 0.2618, 0.3935], ["O", 0.5843, 0.3098, 0.1405], ["Sc", 0.3678, 0.1002, 0.3471], ["O", 0.153, 0.428, 0.5394], ["O", 0.1274, 0.0932, 0.2372], ["Pr", 0.4731, 0.1779, 0.02], ["O", 0.4563, 0.5185, 0.4772], ["O", 0.9256, 0.5585, 0.4947], ["Sc", 0.9483, 0.2692, 0.0077], ["O", 0.4768, 0.5473, 0.2188], ["O", 0.6931, 0.7144, 0.2378], ["O", 0.8161, 0.9192, 0.9709], ["Sc", 0.8244, 0.6142, 0.633], ["O", 0.5561, 0.7977, 0.6437], ["O", 0.0147, 0.8228, 0.4754], ["Sc", 0.5419, 0.603, 0.6111], ["O", 0.6557, 0.0828, 0.0363]]}, "run_times": ["r²SCAN and HSE06 on the channel's crystal in our DFT code (4 atoms): 11 s on 16 vCPUs (Intel Xeon).", "melt and quench of the insulator on the channel with PET-MAD, 10 runs (287 atoms): 831 to 2,066 s each on 16 vCPUs (AMD EPYC).", "r²SCAN relaxation of the stack in our DFT code, 10 runs (377 atoms): 395 to 1,135 s each on 16 vCPUs (AMD EPYC, Intel Xeon).", "melt, quench and vibrations of the glass with PET-MAD, on its energy's gradient, 6 runs (100 atoms): 3,071 to 3,277 s each on 4 vCPUs (AMD EPYC).", "r²SCAN relaxation of the glass in our DFT code, 6 runs (100 atoms): 105 to 615 s each on 16 vCPUs (AMD EPYC, Intel Xeon).", "levels of the glass in our DFT code, once with HSE06 and twice with dielectric-dependent PBE0, 6 runs (100 atoms): 379 to 665 s each on 16 vCPUs (Intel Xeon)."]}